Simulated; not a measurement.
{"material": "amorphous Ti₀.₉Ga₀.₁O₁.₉₅ on 4H-SiC", "family": "amorphous insulators on GaN and silicon carbide", "design": {"channel": "4H-SiC", "host": "Ti", "guest": "Ga", "share": 0.1, "nitrogen": 0}, "what": "one cell of amorphous Ti₀.₉Ga₀.₁O₁.₉₅", "formula": "Ga4Ti32O70", "method": "Quenched from the melt with the learned potential PET-MAD, which also gave the vibrations, and relaxed with its cell in r²SCAN (our DFT code). The gap with vibrations is from one snapshot, so its difference from the gap at rest is noisy. A gap is at Γ. It passes over one filled level for every 20 anions, and up to as many empty ones that are spread over fewer than ten atoms. The number of empty levels that are passed over is 2 in r²SCAN, 2 in HSE06, and in dielectric-dependent PBE0 2 at rest and 1 in the snapshot. So those four gaps may not all end on the same level. With 1 empty level passed over in each, and the same filled ones, the gaps would be 3.34, 4.57, 5.26 and 5.26 eV. Our DFT code is version 0.2.0, and VASP is version 6.6.1, in our patched build r10. PET-MAD gives forces in two ways, as the gradient of its energy and by a quicker direct prediction, which needn't agree with it. This cell was quenched with the gradient, and the glasses in the method's own check against measurements with the direct forces. The optical permittivity is from r²SCAN in VASP.", "check_against_measurements": {"summary": "Barriers for holes were compared with 18 photoemission values from three groups, mostly of simple oxides on GaN. A change of insulator within one group's values was 0.63 eV off, against 1.03 eV for predicting no change, but among the metal oxides alone it was hardly better than predicting no change. Barriers for electrons failed the same check (1.6 eV off, no better than no change), and oxynitrides, the interface's own dipole and the other properties are unchecked.", "properties": {"barrier for holes": {"bar": "missed, with an error in a change of 0.63 eV, where 0.5 was allowed and predicting no change gives 1.03", "least_change_taken_as_resolved": "0.65 eV"}}, "failed": {"barrier for electrons": "an error in a change of 1.63 eV, against a bar of 0.50 and 1.60 for predicting no change"}}, "known_limit": "Against 12 measured cases on GaN and SiC, ten of this method's conduction edges were within about 0.8 eV, as often high as low. MgO's was about 3 eV too low, and that of an oxide of Al and Ti 1.5 eV too high. So a change in the barrier for electrons between insulators was no better than predicting none.", "caveats": ["By our own rule, a cell is partly crystallised if its cations' strongest Bragg peak is over half a perfect crystal's. Glassy ones have 0.15 to 0.4 of it, and some lie between.", "The hybrid's gaps of these glasses can miss those of real films by about 2 eV either way. Silica's is 9.9 eV against a measured 8.9 (Afanas'ev and Stesmans, 2000), and MgO's barriers on GaN are 2.3 eV for holes and 0.1 for electrons, against a measured 1.2 and 2.8 (Supardan and colleagues, 2019)."], "quench_ps": 14.4, "partly_crystallised": false, "density_g_cm3": 3.247, "optical_permittivity_zz": 4.136, "gap_ev": {"r2scan": 3.497, "hse06": 4.707, "dielectric_dependent_pbe0": 5.394, "dielectric_dependent_pbe0_with_vibrations": 5.259}, "cations": {"Ga": {"anions_around": 4.25, "median_bond_angstrom": 1.863}, "Ti": {"anions_around": 5.125, "median_bond_angstrom": 1.896}}, "largest_force_left_ev_angstrom": 0.036, "structure_from_learned_potential": {"lattice_angstrom": [[11.453, 0.0, 0.0], [0.0, 11.453, 0.0], [0.0, 0.0, 11.453]], "sites_fractional": [["O", 0.6084, 0.9734, 0.8449], ["O", 0.1538, 0.6435, 0.5807], ["O", 0.8379, 0.0304, 0.5547], ["O", 0.5416, 0.7378, 0.8571], ["O", 0.9161, 0.2662, 0.9737], ["O", 0.4609, 0.1038, 0.5189], ["Ti", 0.4973, 0.4178, 0.1277], ["Ti", 0.2325, 0.7043, 0.0798], ["Ti", 0.7379, 0.2919, 0.0052], ["O", 0.1387, 0.6048, 0.1457], ["Ti", 0.581, 0.1177, 0.8952], ["O", 0.2813, 0.1774, 0.1111], ["O", 0.4065, 0.7479, 0.048], ["Ti", 0.4859, 0.3454, 0.7979], ["Ti", 0.2831, 0.9353, 0.7756], ["O", 0.122, 0.4084, 0.9316], ["Ti", 0.8406, 0.6719, 0.0172], ["O", 0.7058, 0.6422, 0.0911], ["O", 0.2889, 0.7593, 0.2297], ["O", 0.7979, 0.3168, 0.1545], ["Ti", 0.5471, 0.0726, 0.387], ["Ti", 0.2051, 0.0547, 0.0442], ["Ti", 0.0943, 0.7849, 0.664], ["O", 0.4121, 0.1865, 0.2973], ["O", 0.109, 0.9196, 0.7592], ["O", 0.8984, 0.5109, 0.5415], ["Ti", 0.0575, 0.5225, 0.6369], ["O", 0.0558, 0.8123, 0.2873], ["O", 0.098, 0.0202, 0.1554], ["O", 0.6491, 0.1866, 0.3448], ["Ga", 0.1433, 0.8725, 0.4086], ["O", 0.8017, 0.2846, 0.6603], ["O", 0.2619, 0.7744, 0.7146], ["O", 0.0474, 0.8519, 0.5377], ["Ti", 0.7546, 0.8998, 0.5352], ["O", 0.4846, 0.1755, 0.7652], ["Ti", 0.7717, 0.4246, 0.7317], ["O", 0.3479, 0.3992, 0.1639], ["O", 0.3721, 0.5461, 0.5557], ["Ga", 0.0876, 0.0803, 0.7631], ["O", 0.9798, 0.6819, 0.7139], ["O", 0.5003, 0.0946, 0.023], ["O", 0.9557, 0.4467, 0.7566], ["Ti", 0.2921, 0.2932, 0.2724], ["Ti", 0.4196, 0.0913, 0.1593], ["Ti", 0.8955, 0.1701, 0.6023], ["Ga", 0.0216, 0.6567, 0.2421], ["O", 0.9279, 0.5431, 0.9984], ["O", 0.5372, 0.7373, 0.2583], ["O", 0.7925, 0.3924, 0.3764], ["Ti", 0.9656, 0.4135, 0.9163], ["O", 0.2891, 0.9716, 0.9218], ["Ti", 0.0172, 0.8878, 0.1227], ["Ti", 0.2541, 0.4603, 0.8626], ["O", 0.5922, 0.4704, 0.2533], ["O", 0.4323, 0.5276, 0.793], ["O", 0.0545, 0.158, 0.6261], ["O", 0.3164, 0.3963, 0.3958], ["O", 0.3975, 0.3323, 0.6448], ["O", 0.5904, 0.2911, 0.1236], ["O", 0.7699, 0.6495, 0.3298], ["O", 0.2789, 0.6037, 0.9446], ["Ti", 0.4197, 0.8262, 0.1899], ["Ti", 0.5554, 0.8548, 0.7537], ["O", 0.1002, 0.418, 0.519], ["O", 0.3553, 0.3447, 0.8939], ["O", 0.3271, 0.9652, 0.1349], ["O", 0.5943, 0.2939, 0.9058], ["O", 0.9155, 0.9672, 0.0265], ["O", 0.9894, 0.5233, 0.3201], ["Ti", 0.6483, 0.6294, 0.2384], ["Ti", 0.5196, 0.5575, 0.626], ["O", 0.1301, 0.821, 0.0345], ["O", 0.6358, 0.9485, 0.449], ["O", 0.7409, 0.1375, 0.9607], ["O", 0.5203, 0.5253, 0.0159], ["O", 0.0909, 0.1079, 0.9265], ["O", 0.429, 0.9351, 0.7063], ["Ti", 0.9143, 0.1027, 0.9379], ["O", 0.8235, 0.752, 0.5399], ["O", 0.5002, 0.981, 0.2592], ["Ti", 0.8205, 0.7261, 0.725], ["O", 0.1445, 0.0328, 0.4131], ["Ti", 0.6939, 0.3246, 0.2716], ["O", 0.1946, 0.4619, 0.7113], ["O", 0.8229, 0.7532, 0.8815], ["O", 0.7778, 0.4083, 0.8887], ["O", 0.144, 0.2583, 0.319], ["O", 0.6255, 0.5592, 0.5128], ["Ti", 0.4476, 0.6315, 0.9258], ["Ti", 0.377, 0.1657, 0.6345], ["Ti", 0.1148, 0.1755, 0.4558], ["Ti", 0.2736, 0.3978, 0.5438], ["O", 0.2506, 0.2302, 0.5344], ["Ga", 0.7756, 0.6066, 0.4834], ["O", 0.4849, 0.7172, 0.6319], ["O", 0.7508, 0.5927, 0.7122], ["O", 0.9135, 0.0908, 0.7823], ["O", 0.2558, 0.0873, 0.7157], ["O", 0.7055, 0.8535, 0.6831], ["O", 0.9508, 0.2376, 0.4594], ["Ti", 0.9463, 0.4127, 0.4182], ["O", 0.9221, 0.7403, 0.1359], ["Ti", 0.3229, 0.7084, 0.5777], ["O", 0.2828, 0.8079, 0.4668], ["O", 0.6082, 0.4245, 0.7066]]}, "structure_after_r2scan": {"lattice_angstrom": [[11.533, 0.177, -0.058], [0.177, 11.249, 0.161], [-0.058, 0.161, 11.556]], "sites_fractional": [["O", 0.6084, 0.9677, 0.8478], ["O", 0.154, 0.6414, 0.5853], ["O", 0.8326, 0.0365, 0.5513], ["O", 0.5255, 0.7438, 0.8534], ["O", 0.9177, 0.262, 0.9759], ["O", 0.4666, 0.109, 0.519], ["Ti", 0.4995, 0.4188, 0.1306], ["Ti", 0.2344, 0.6997, 0.0831], ["Ti", 0.7369, 0.2891, 0.0073], ["O", 0.1399, 0.5995, 0.1458], ["Ti", 0.5838, 0.1128, 0.9031], ["O", 0.2791, 0.172, 0.0918], ["O", 0.4055, 0.7412, 0.0528], ["Ti", 0.4835, 0.3448, 0.8009], ["Ti", 0.2821, 0.933, 0.776], ["O", 0.1199, 0.4103, 0.9332], ["Ti", 0.8385, 0.6778, 0.0167], ["O", 0.7048, 0.6511, 0.0894], ["O", 0.2893, 0.75, 0.2317], ["O", 0.8006, 0.313, 0.1538], ["Ti", 0.5408, 0.0768, 0.3828], ["Ti", 0.2038, 0.0463, 0.0407], ["Ti", 0.0951, 0.7851, 0.6636], ["O", 0.4096, 0.1891, 0.2928], ["O", 0.1109, 0.9199, 0.7577], ["O", 0.9019, 0.5152, 0.5389], ["Ti", 0.0546, 0.5205, 0.6374], ["O", 0.0559, 0.8108, 0.2867], ["O", 0.0933, 0.025, 0.1524], ["O", 0.6484, 0.1855, 0.3432], ["Ga", 0.1395, 0.8725, 0.4069], ["O", 0.8038, 0.2923, 0.649], ["O", 0.2646, 0.7734, 0.7128], ["O", 0.0473, 0.8561, 0.5372], ["Ti", 0.7502, 0.9052, 0.5337], ["O", 0.4896, 0.1713, 0.7724], ["Ti", 0.7697, 0.4254, 0.7314], ["O", 0.35, 0.4051, 0.1668], ["O", 0.3771, 0.5434, 0.5625], ["Ga", 0.0885, 0.0845, 0.7608], ["O", 0.9795, 0.6834, 0.7134], ["O", 0.5057, 0.0862, 0.0305], ["O", 0.955, 0.4445, 0.7579], ["Ti", 0.2958, 0.3106, 0.2874], ["Ti", 0.4123, 0.0917, 0.1564], ["Ti", 0.8962, 0.1712, 0.5996], ["Ga", 0.0237, 0.6544, 0.2399], ["O", 0.9194, 0.5413, 0.9969], ["O", 0.5382, 0.7334, 0.263], ["O", 0.7934, 0.3949, 0.3743], ["Ti", 0.9644, 0.4118, 0.9173], ["O", 0.2918, 0.9599, 0.921], ["Ti", 0.0186, 0.8903, 0.124], ["Ti", 0.2515, 0.4586, 0.8652], ["O", 0.5968, 0.4708, 0.2515], ["O", 0.4301, 0.5256, 0.7961], ["O", 0.0564, 0.1571, 0.6204], ["O", 0.3201, 0.4078, 0.405], ["O", 0.395, 0.3242, 0.6527], ["O", 0.594, 0.2895, 0.1245], ["O", 0.7738, 0.6529, 0.3276], ["O", 0.2767, 0.6041, 0.9441], ["Ti", 0.4166, 0.8202, 0.1918], ["Ti", 0.5515, 0.8611, 0.7497], ["O", 0.1007, 0.4146, 0.5244], ["O", 0.3541, 0.3405, 0.8968], ["O", 0.3241, 0.9605, 0.1364], ["O", 0.5929, 0.2921, 0.9098], ["O", 0.915, 0.9631, 0.0204], ["O", 0.9925, 0.5189, 0.3173], ["Ti", 0.6535, 0.6304, 0.2368], ["Ti", 0.5253, 0.56, 0.625], ["O", 0.1346, 0.8254, 0.039], ["O", 0.632, 0.9461, 0.4444], ["O", 0.7437, 0.1337, 0.9625], ["O", 0.5227, 0.5229, 0.0141], ["O", 0.0892, 0.1033, 0.9213], ["O", 0.4263, 0.9513, 0.6999], ["Ti", 0.917, 0.1013, 0.9323], ["O", 0.8239, 0.7564, 0.5395], ["O", 0.4927, 0.9799, 0.2626], ["Ti", 0.8203, 0.7285, 0.7243], ["O", 0.1468, 0.0348, 0.4102], ["Ti", 0.6995, 0.3229, 0.2709], ["O", 0.1949, 0.4548, 0.7133], ["O", 0.8198, 0.7578, 0.8775], ["O", 0.7757, 0.4033, 0.8861], ["O", 0.1494, 0.2684, 0.3214], ["O", 0.6302, 0.564, 0.5134], ["Ti", 0.4413, 0.6306, 0.9237], ["Ti", 0.3832, 0.1533, 0.6423], ["Ti", 0.1185, 0.1788, 0.4556], ["Ti", 0.2735, 0.3936, 0.5546], ["O", 0.2564, 0.2272, 0.5351], ["Ga", 0.7769, 0.6125, 0.4812], ["O", 0.4831, 0.721, 0.6291], ["O", 0.7495, 0.5946, 0.7128], ["O", 0.9136, 0.0991, 0.7754], ["O", 0.2538, 0.0925, 0.7234], ["O", 0.7006, 0.8558, 0.6803], ["O", 0.9545, 0.2379, 0.4547], ["Ti", 0.9455, 0.412, 0.4188], ["O", 0.9248, 0.7401, 0.1327], ["Ti", 0.3226, 0.7062, 0.5783], ["O", 0.2797, 0.8055, 0.4642], ["O", 0.6059, 0.4237, 0.7096]]}, "run_times": ["r²SCAN and HSE06 on the channel's crystal in our DFT code (8 atoms): 8 s on 16 vCPUs (Intel Xeon).", "melt and quench of the insulator on the channel with PET-MAD, 10 runs (283 atoms): 1,093 to 3,606 s each on 16 vCPUs (AMD EPYC).", "r²SCAN relaxation of the stack in our DFT code, 10 runs (379 atoms): 223 to 860 s each on 16 vCPUs (Intel Xeon).", "melt, quench and vibrations of the glass with PET-MAD, on its energy's gradient, 6 runs (106 atoms): 3,658 to 5,012 s each on 4 vCPUs (AMD EPYC).", "r²SCAN relaxation of the glass in our DFT code, 6 runs (106 atoms): 174 to 737 s each on 16 vCPUs (AMD EPYC, Intel Xeon).", "levels of the glass in our DFT code, once with HSE06 and twice with dielectric-dependent PBE0, 6 runs (106 atoms): 296 to 1,195 s each on 16 vCPUs (AMD EPYC, Intel Xeon)."]}